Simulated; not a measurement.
{"fragment": "COOH", "formula": "CHO2", "covered_by": "(CH3)3CN*, 5 in the cell, or 2.9 a nm²", "face": "Mo(110)", "about": "Part of a network of reactions for the thermal atomic layer deposition of Mo on itself. The slab was cut from the crystal at rev-vdW-DF2's lattice (a = 3.149 Å), and is 6.7 Å thick, with its lowest 50% of atoms held. In rev-vdW-DF2's tests of this slab with Cl, CO and an adatom, a finer k-mesh than the energies' moved an energy of adsorption by up to 0.03 eV (1.5%), a wider cell (where the site was the same) by 0.02 eV (0.8%), and more held layers by 0.02 eV (0.9%), where the percentages are of those energies' mean size. ", "method": "Plane-wave PAW DFT in our DFT code. rev-vdW-DF2 made the structures and vibrations, from starts that learned potentials proposed, and r²SCAN+rVV10, optB88-vdW and RPBE are single points on those structures. optB88-vdW is close kin to rev-vdW-DF2, so their agreement shows little. RPBE has no dispersion, so it binds large fragments too weakly, to the slab and to each other. A star marks what is adsorbed. Energies are electronic, with no zero-point energy unless they say so. PET-MAD ran with D3 dispersion. The slab is Mo100, with its lowest 50 atoms held, in a cell of 1.75 nm² by 25 Å, with a dipole correction. Its k-mesh is 2×2 shifted for structures and 3×3 for energies, which are extrapolated from a Gaussian smearing of 0.2 eV. Each energy had a search for lower electronic states. rev-vdW-DF2's also tested for a magnet, and the other methods have spin only where it found one. In a bond or a structure the slab's atoms are marked (s) and the layer's (l), and z is from the slab's highest atom under the layer alone. Atoms count as bonded within 1.22 times the sum of their covalent radii plus 0.1 Å, and hollows of different stacking aren't told apart. Wavenumbers are with the slab held still, so by the reduced mass the stretch of a bond to one of its atoms is too low, by up to about half where that atom is much the lighter. The layer is held still too, so the stretch of a heavy atom's bond to one of its light atoms can be several times too low. The layer's copies are spectators, and whatever the equation names is added to them. Every structure has that same count, which stay whole on the slab but are arranged anew, and its energy is taken against the layer alone, as its own search arranged it, which needn't be the lowest way. What is added can squeeze the spectators into the rest of a small cell, which can cost more than on a wide face at this coverage. Only a metal atom that is added, bare or in a complex, may bond to spectators, and not if one of its ligands is their like. Any other bond to one counts as another species, and so as another step. Whether such a layer would form, or last at a process's temperature, isn't tested here.", "the_layer_alone_in_rev-vdW-DF2": {"copies_by_their_bonds": {"N to 3 Mo": 5}}, "known_errors": ["Against 9 binding energies of H, O and small molecules on Ru, Rh and Ir, derived from measurements, the mean absolute error was 0.33 eV (29% of the mean size) in rev-vdW-DF2, 0.49 (43%) in r²SCAN+rVV10, 0.33 (29%) in optB88-vdW and 0.29 (25%) in RPBE. In rev-vdW-DF2, all of them were too strong. RPBE's error is mostly that of NH₃ and two alkanes, which it binds too weakly or not at all. In rev-vdW-DF2, 7 differences between them of over 0.2 eV (0.61 on average) were 25% off, and 100% had the right sign. So rev-vdW-DF2 missed our pass mark (0.2 eV and 25%, with differences under 50% off and 85% right in sign). Trends between faces are barely tested. No measured case had a halogen, a precursor or a large ligand, or was on Mo or a compound.", "That check is of clean faces. Among spectators only two values were checked, water's binding among O on Ru and CO's barrier to burning among O on Rh (with 0.44 of a layer, against the measured 0.5), and the mean absolute error was 0.18 eV (20% of the mean size) in rev-vdW-DF2, 0.33 (37%) in r²SCAN+rVV10, 0.18 (21%) in optB88-vdW and 0.27 (30%) in RPBE. These are too few for a pass.", "A lower arrangement may exist. A fragment that is no step's reactant has seldom had such a start.", "Of 161 random states and tops on covered faces, a search twice as long from another seed found one lower by over 0.1 eV for 29 (18%), by 1.12 eV at most, and only a higher one for 25. It found one for 1 of the 2 that had none.", "In 14 random cases with no spin in the narrower cells, VASP's r²SCAN+rVV10 gave the saddles' heights over their two ends within 0.008 eV of this program's on average (1.0% of their mean size), and 0.04 eV at worst."], "search": "The learned potential PET-MAD relaxed 73 starts, and then 32 changes to the lowest. Some were set aside, as it broke up (2 starts); it bonded to a spectator (2 starts). Another learned potential relaxed the lowest again. DFT relaxed 4 of the proposed structures.", "reaction": "2 H2O(g) + CH4(g) → COOH* + 3.5 H2(g)", "its_energy_eV": {"covered": {"rev-vdW-DF2": 0.72, "r²SCAN+rVV10": 0.79, "optB88-vdW": 0.65, "RPBE": 2.15, "range": "1.50 eV, 139% of their mean size (0.14 eV without RPBE)", "signs": "agree"}, "clean": {"rev-vdW-DF2": 0.56, "r²SCAN+rVV10": 0.6, "optB88-vdW": 0.51, "RPBE": 1.54}}, "rise_from_the_clean_face_eV": {"rev-vdW-DF2": 0.17, "r²SCAN+rVV10": 0.19, "optB88-vdW": 0.13, "RPBE": 0.61, "range": "0.48 eV, 175% of their mean size (0.06 eV without RPBE)", "signs": "agree"}, "in_rev-vdW-DF2": {"bonded": "O to 2 Mo; C to 3 Mo; O to 1 Mo", "bonded_on_the_clean_face": "O to 3 Mo; C to 3 Mo", "bonds_to_the_slab_Å": {"O1–Mo(s)": [2.16, 2.3], "C2–Mo(s)": [2.1, 2.4, 2.42], "O3–Mo(s)": [2.53]}, "own_bonds_Å": {"O1–C2": 1.36, "C2–O3": 1.41, "O3–H4": 0.99}, "bader_charge_e": -1.12, "bader_charges_e": {"O1": -1.11, "C2": 0.51, "O3": -1.07, "H4": 0.55}, "work_function_eV": {"the_layer_alone": 3.5, "with_it": 3.5}, "wavenumbers_cm-1": "111 175 226 281 330 416 509 605 921 1033 1240 3447", "to_the_nearest_spectators_Å": ["H4–H(l) 2.15", "O1–H(l) 2.24", "O1–H(l) 2.53"], "structure_Å": "O1 0.00 0.00 1.68; C2 -1.33 -0.07 1.42; O3 -2.12 0.66 2.33; H4 -1.55 1.35 2.74; Mo(s) 0.94 -1.36 0.09; Mo(s) 0.00 1.20 -0.11; Mo(s) -1.95 -1.40 -0.08; Mo(s) -2.76 1.22 -0.05; H(l) -1.37 3.49 2.76; H(l) 1.21 -1.06 3.24; H(l) 2.25 0.73 2.59"}, "notes": ["Some of the clean face's values are from a cell of another width."], "run_times": ["a search for a fragment's layers with the learned potential PET-MAD (226 atoms): 4,236 s on 16 vCPUs (AMD EPYC).", "anneals by molecular dynamics, and relaxations with a learned potential, and not DFT (170 atoms): 142 s on one shared H100.", "relaxations with a learned potential, and not DFT, 2 runs (170 to 174 atoms): 2 to 4 s each on one shared H100.", "rev-vdW-DF2 relaxation of a slab in our DFT code, 8 runs (170 to 174 atoms): 277 to 1,324 s each on 16 vCPUs (AMD EPYC, Intel Xeon).", "a run of our DFT code that needed more memory, 2 runs (170 to 174 atoms): 297 to 551 s each on 16 vCPUs (AMD EPYC, Intel Xeon).", "rev-vdW-DF2 single point on a slab in our DFT code, with a search for lower electronic states, 2 runs (170 to 174 atoms): 303 to 500 s each on 32 vCPUs (AMD EPYC, Intel Xeon).", "a search for a fragment's poses with the learned potential PET-MAD (104 atoms): 553 s on 16 vCPUs (AMD EPYC).", "a search for a fragment's poses among spectators with the learned potential PET-MAD (174 atoms): 1,840 s on 16 vCPUs (Intel Xeon).", "r²SCAN+rVV10 single point on a slab in our DFT code, with a search for lower electronic states, 2 runs (170 to 174 atoms): 345 to 592 s each on 16 vCPUs (AMD EPYC, Intel Xeon).", "optB88-vdW single point on a slab in our DFT code, with a search for lower electronic states, 2 runs (170 to 174 atoms): 108 to 156 s each on 16 vCPUs (AMD EPYC).", "RPBE single point on a slab in our DFT code, with a search for lower electronic states, 2 runs (170 to 174 atoms): 95 to 97 s each on 16 vCPUs (AMD EPYC).", "rev-vdW-DF2 single point on a slab in our DFT code, with a search for lower electronic states (170 atoms): 82 s on 16 vCPUs (AMD EPYC).", "rev-vdW-DF2 force constants of an adsorbate by finite differences in our DFT code (174 atoms): 2,933 s on 16 vCPUs (Intel Xeon)."]}